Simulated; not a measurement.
{"formula": "Sc3Ga", "space_group": "P6_3/mmc", "property": "magnetic ground state among collinear orders", "method": {"name": "r²SCAN", "program": "dft", "known_error": "On metals with no moment on V to Ni or in an f shell in our tests, it told rightly whether a magnet has a net moment or is an antiferromagnet in 4 of 7, gave moments to 7 of 18 that have no magnetic order, and made weak magnets' moments several times too large. Its competing phases and elements may have used any of our builds. Put on one zero, their energies agreed within 0.13 meV per atom in nine of ten, but about one magnetic run in fifty ended in another state."}, "notes": ["The moments are spins alone, and a site's is that within a sphere whose radius is about 0.4 of its atom's shortest bond.", "The polarisation is averaged over about 0.1 eV.", "r²SCAN can give a metal moments that are too large, or that the real one lacks, and can choose the wrong order."], "caution": "Some of these results are doubtful; see the notes after them.", "values": {"magnetic_order": "ferromagnetic", "kind_of_order_is_decided_in_this_method": true, "net_moment_μB_per_formula_unit": 1.84, "magnetisation_T": 0.25, "site_moments_μB": {"Sc": 0.44, "Ga": -0.1}, "spin_polarisation_at_fermi_level_percent": 73, "list_of_orders": [{"order": "parallel spins", "energy_meV_per_magnetic_atom": 0}, {"order": "spins opposed in 1/3 of the Sc–Sc pairs at 3.13 Å, 2/3 at 3.21 Å and 1/3 at 4.34 Å", "energy_meV_per_magnetic_atom": 12.9}, {"order": "spins opposed in half of the Sc–Sc pairs at 3.13 Å, 2/3 at 3.21 Å and half at 4.34 Å (0.3 μB on Sc)", "energy_meV_per_magnetic_atom": 13.9}, {"order": "spins opposed in half of the Sc–Sc pairs at 3.13 Å, none at 3.21 Å and half at 4.34 Å (0.2 μB on Sc)", "energy_meV_per_magnetic_atom": 17.1}]}, "structure": {"cell": {"a": 6.217, "c": 5.039}, "sites": [["Sc", "6h", 0.8281, 0.6562, 0.25], ["Ga", "2c", "1/3", "2/3", 0.25]], "relaxed_in": "r²SCAN", "starting_structure": "a calculated one from the Materials Project"}, "ground_state": {"method": "r²SCAN", "program": "dft", "energy_above_hull_meV_per_atom": 27}, "notes_on_the_results": {"notes": ["By their coarse meshes of k-points, the list's energies can be several meV off.", "Learned potentials relaxed some other structures of this formula and put them higher, and DFT didn't calculate them, so one may still be lower.", "This is the lowest state found from 12 collinear starts. The list's distances and energies, per Sc, are from rougher runs with fewer k-points, on the structure relaxed from parallel spins. With the two compared states relaxed and with the full k-points, the best other state lies 12.4 meV per Sc higher. The list leaves out further states, from +21 up."]}}